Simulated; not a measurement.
{"formula": "LaSiBO5", "space_group": "P3_1", "property": "surface energy and band edges", "of": {"face": "(1 1 -2 0)", "terminations": ["2 O, with 4 O at 0.92 Å beneath it as cut", "B2O2, with O at 0.15 Å beneath it as cut"]}, "method": {"name": "r²SCAN on a slab", "program": "dft"}, "notes": ["The cut breaks 11.2 La–O (2.41 to 2.69 Å) and 2.5 B–O (1.50 to 1.51 Å) bonds per nm², for the two new faces together.", "The slab's two sides differ, so its energy and stress are their means, and any pair of numbers is in the order of the terminations.", "The slab is bare and stoichiometric. A learned potential (PET-OMat) chose its cut.", "The remaining notes are on the crystal's structure and ground state.", "The gap in r²SCAN is typically 20 to 30% too narrow, by our tests."], "caution": "Some of these results are doubtful; see the notes after them.", "structure": {"cell": {"a": 6.89, "c": 6.738}, "sites": [["La", "3a", -0.0008, 0.4093, 0], ["Si", "3a", -0.002, 0.4135, 0.5016], ["B", "3a", 0.1011, 0.1133, 0.3123], ["O", "3a", -0.0513, 0.9476, 0.4518], ["O", "3a", 0.1348, 0.6068, 0.6611], ["O", "3a", 0.1532, 0.3465, 0.361], ["O", "3a", 0.3324, 0.1414, 0.3137], ["O", "3a", 0.5458, 0.3987, 0.6716]], "relaxed_in": "r²SCAN", "starting_structure": "a measured one from the Crystallography Open Database", "slab": {"atoms": 120, "thickness_A": 17.2, "surface_cell": {"a": 6.74, "b": 11.93, "gamma": 90.0}}}, "values": {"mean_surface_energy_J_per_m2": null, "ionisation_energy_eV": null, "electron_affinity_eV": null}, "ground_state": {"method": "r²SCAN", "program": "dft", "energy_above_hull_meV_per_atom": 0, "magnetic_order": "none"}, "notes_on_the_results": {"notes": ["As cut, the slab has an electric field inside, from a polar cut or from charge that passes between its sides, and it wasn't relaxed. Another termination of this face needn't have one. Such a field tilts a slab's levels, and makes its energy depend on its thickness. So its figures are unreliable, and none is given as a value.", "The remaining notes are on the crystal's structure and ground state.", "The crystal's relaxation moved far from the starting structure."], "on_the_method": {"known_error": "None applies, since it gives no value."}}, "run_times": {"this_property": ["The learned potential PET-OMat, first guess at the structure, which DFT may not use (24 atoms): 9 s on 4 vCPUs (AMD EPYC).", "The learned potential PET-OMat, screening and relaxations of candidate slabs, 2 runs (at most 128 atoms): 6.2 min (1 face) and 20 min (13 faces) on 16 vCPUs (AMD EPYC).", "r²SCAN single point, 10 runs: from 15 s (48 atoms, 4 k-points, cell with vacuum) to 9.0 min (144 atoms, 40 k-points, cell with vacuum) on 16 vCPUs (AMD EPYC), summing to 25 min.", "r²SCAN single point, 3 runs: from 19 s (24 atoms, 42 k-points) to 52 s (48 atoms, 9 k-points, cell with vacuum) on 4 vCPUs (Intel Xeon 6975P-C), summing to 93 s.", "r²SCAN relaxation in a fixed cell (48 atoms, 9 k-points, cell with vacuum, 7 steps): 5 s on one H100 GPU.", "r²SCAN relaxation in a fixed cell (72 atoms, 9 k-points, cell with vacuum, 5 steps): 37 s on 16 vCPUs (AMD EPYC).", "r²SCAN single point with band energies (72 atoms, 9 k-points, bands at 20 k-points, cell with vacuum): 83 s on 16 vCPUs (AMD EPYC).", "r²SCAN single point with band energies, 2 runs (24 atoms, bands at 1 k-point): 10 s (18 k-points) and 14 s (3×3×3 k-mesh) on 4 vCPUs (AMD EPYC).", "HSE06 single point with band energies (24 atoms, 18 k-points, bands at 6 k-points): 21 s on 16 vCPUs (AMD EPYC).", "HSE06 single point (48 atoms, 4 k-points, cell with vacuum): 8.6 min on 16 vCPUs (AMD EPYC).", "Together these used 17 vCPU-hours and 5 s of an H100.", "These runs were for 3 cuts of its faces together."]}}